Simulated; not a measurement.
{"formula": "Sr7Re4O19", "space_group": "C2/m", "property": "magnetic ground state among collinear orders", "method": {"name": "r²SCAN", "program": "dft", "known_error": "On insulators without a U in our tests, it told rightly whether a magnet has a net moment or is an antiferromagnet in 124 of 135, missed measured ordered moments by 0.4 μB on average, and gave an order to 9 of 22 that really have none. Its competing phases and elements may have used one too. Put on one zero, their energies agreed within 0.13 meV per atom in nine of ten, but about one magnetic run in fifty ended in another state."}, "notes": ["The moments are spins alone, and a site's is that within a sphere whose radius is about 0.4 of its atom's shortest bond. That holds only a third to three quarters of a 4d or 5d ion's spin.", "A label such as Re1 counts that element's sites, in the structure's order.", "The values with spin–orbit coupling rest on a further run, with no atom moved and the spins started along c. All the others leave it out.", "The ground state's band edges weren't searched for again with spin–orbit coupling, so its gap with that may be too wide. The ground state's two gaps alone don't show whether spin–orbit coupling has inverted the bands.", "The magnetic orders were compared without spin–orbit coupling, which is strong on Re, and can change which is lowest."], "caution": "Some of these results are doubtful; see the notes after them.", "values": {"magnetic_order": "antiferromagnetic", "kind_of_order_is_decided_in_this_method": true, "net_moment_μB_per_formula_unit": 0.0, "site_moments_μB": {"Re1": [0.21, -0.21], "Re2": [0.43, -0.43], "O1": [0.04, -0.04], "O4": [0.07, -0.07], "O6": [0.06, -0.06], "O7": [0.05, -0.05]}, "with_spin_orbit": {"sizes_of_spin_moments_μB": {"Re": {"from": 0.18, "to": 0.39}}}, "without_it_on_the_same_k_points": {"sizes_of_spin_moments_μB": {"Re": {"from": 0.2, "to": 0.43}}}, "list_of_orders": [{"order": "the ground state's order (spins opposed in half of the Re1–Re2 pairs at 3.97 Å, none at 4.35 Å, all of the Re2–Re2 pairs at 5.57 Å, none at 6.65 Å and half at 7.03 Å)", "energy_meV_per_magnetic_atom": -25}, {"order": "spins opposed in half of the Re1–Re2 pairs at 3.97 Å, none at 4.35 Å, all of the Re2–Re2 pairs at 5.57 Å, all at 6.65 Å and half at 7.03 Å", "energy_meV_per_magnetic_atom": -18.9}, {"order": "spins opposed in all of the Re2–Re2 pairs at 5.57 Å, all at 6.65 Å and half at 7.03 Å (0.4 μB on only half of the Re)", "energy_meV_per_magnetic_atom": -18.1}, {"order": "parallel spins (0.4 μB on only half of the Re)", "energy_meV_per_magnetic_atom": 0}]}, "structure": {"cell": {"a": 13.668, "b": 5.581, "c": 10.385, "beta": 98.59}, "sites": [["Sr", "2a", 0, 0, 0], ["Sr", "4i", 0.0841, 0, 0.6655], ["Sr", "4i", 0.2904, 0, 0.9107], ["Sr", "4i", 0.3601, 0, 0.5437], ["Re", "4i", 0.17, 0, 0.2814], ["Re", "4i", 0.4657, 0, 0.1763], ["O", "2b", 0, 0.5, 0], ["O", "4i", 0.1017, 0, 0.4291], ["O", "4i", 0.1952, 0, 0.1151], ["O", "4i", 0.4543, 0, 0.3538], ["O", "8j", 0.0704, 0.2558, 0.2156], ["O", "8j", 0.1248, 0.255, 0.8741], ["O", "8j", 0.2436, 0.2603, 0.6532]], "relaxed_in": "r²SCAN", "starting_structure": "a measured one from the Crystallography Open Database"}, "ground_state": {"method": "r²SCAN", "program": "dft", "energy_above_hull_meV_per_atom": 0}, "notes_on_the_results": {"notes": ["By their coarse meshes of k-points, the list's energies can be several meV off.", "Spins are parallel out to 3.91 Å, and opposed in all of the Re2–Re2 pairs at 5.58 Å and in none at 6.65 Å. That leaves out the Re atoms with smaller moments. The spins form alternating (110) layers, 5.2 Å apart. The pairs that O bridges at over 140° are Re–O–Re at 3.91 Å (180°), all parallel; and Re–O–Re at 3.98 Å (171°), half opposed.", "This is the lowest state found from 27 collinear starts. The list's distances and energies, per magnetic atom, are from rougher runs with fewer k-points, on the structure relaxed from parallel spins. With the two compared states relaxed and with the full k-points, this state lies 29 meV per magnetic atom below parallel spins. The list leaves out further states, from −16.4 up. The atoms that count as magnetic here are half of the Re.", "In its magnetic order, a distortion strains the crystal by up to 0.2% and shifts atoms by up to 0.01 Å, which is averaged out in the structure that is given.", "Without a U, the gap in r²SCAN of a compound with moments on an open d shell can be several times too narrow."]}}